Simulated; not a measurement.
{"formula": "NdGaO3", "space_group": "Pnma", "property": "relaxed structure and ground state", "method": {"name": "LDA", "program": "our DFT code", "in_general": "The crystal is relaxed with density functional theory in our DFT code, a plane-wave PAW code, using LDA, the local density approximation, with spin. DFT starts from a learned potential's guess (PET-MAD or PET-OMat) where that lies near the starting structure, and from the starting structure too where the guess goes far. A few collinear magnetic orders are tried wherever a moment survives, and the relaxation keeps the starting symmetry unless such an order lowers it. All this is at 0 K, for perfectly ordered crystals, without zero-point energy, spin–orbit coupling, a Hubbard U or long-range dispersion forces.", "caveats": ["Holding 4f in the core can leave false steps in formation energy against La and Lu, which keep it in the valence. We haven't measured them in LDA. A frozen 4f shell overstates the lanthanides' contraction. In our r²SCAN tests against measured cells, insulators' volumes were typically 2% too large with Pr or Nd and 1 to 2% too small with Dy to Tm, against 0.5% too large with Y, La or Lu.", "Its PAW files were made for PBE, and in tests two programs' LDA formation energies typically differed by 0.01 eV per atom, and by 0.02 in oxides.", "Our PAW files hold the 4f electrons of Nd in the core, as those of a trivalent ion, so its 4f moments and levels are left out unless a method treats that shell by name."]}, "notes": ["Nd is calculated as trivalent, with its 4f electrons held in the core, so their moment and levels are left out. Its PAW file is pslibrary's, regenerated by Quantum ESPRESSO 7.5's atomic code with an added f projector that was set by agreement with VASP.", "Holding 4f in the core can leave false steps in formation energy against La and Lu, which keep it in the valence. We haven't measured them in LDA. A frozen 4f shell overstates the lanthanides' contraction. In our r²SCAN tests against measured cells, insulators' volumes were typically 2% too large with Pr or Nd and 1 to 2% too small with Dy to Tm, against 0.5% too large with Y, La or Lu."], "structure": {"cell": {"a": 5.462, "b": 7.628, "c": 5.365}, "sites": [["Nd", "4c", 0.0474, 0.25, 0.4883], ["Ga", "4a", 0, 0, 0], ["O", "4c", 0.4824, 0.25, 0.5813], ["O", "8d", 0.2106, 0.5438, 0.7113]], "relaxed_in": "LDA", "starting_structure": "a measured one from the Crystallography Open Database", "before_relaxation": {"space_group": "Pnma", "cell": {"a": 5.495, "b": 7.687, "c": 5.418}, "sites": [["Nd", "4c", 0.0427, 0.25, 0.4909], ["Ga", "4a", 0, 0, 0], ["O", "4c", 0.4819, 0.25, 0.5803], ["O", "8d", 0.2092, 0.5426, 0.7098]]}}, "values": {"volume_Å3_per_atom": 11.18, "density_g_per_cm3": 7.78, "formation_energy_eV_per_atom": -2.997, "band_gap_eV": 4.1, "least_direct_gap_eV": 4.23, "magnetic_order_without_4f_moments": "none"}, "measured": ["Measured at an unlisted temperature: a = 5.495 Å, b = 7.687 Å and c = 5.418 Å (Vasylechko et al., Journal of Alloys and Compounds 297, 46, 2000; COD 1522094). The relaxed volume is 2.3% smaller. In the measured cell, the relaxed fractional coordinates put every atom within 0.03 Å of its measured place."], "notes_on_the_results": {"notes": ["Relaxed NdGaO₃: space group Pnma, 20 atoms in the primitive cell, 11.18 Å³ per atom, 7.78 g/cm³", "Neighbours: Nd has 8 O at 2.34 to 2.69 Å [2 more O at 3.08 to 3.13 Å]. Ga has 6 O (4 at 1.96 and 2 at 1.97 Å) [GaO₆ octahedron]. O1 has 2 Ga at 1.96 Å (154° apart) and 2 Nd at 2.34 and 2.43 Å. O2 has 2 Ga at 1.96 and 1.97 Å (154° apart) and 3 Nd (1 at 2.37, 1 at 2.54 and 1 at 2.69 Å). The shortest Nd–Ga distance is 3.12 Å, Nd–Nd 3.74 Å and Ga–Ga 3.81 Å.", "Formation energy: −2.997 eV per atom, from double hcp Nd (space group P6_3/mmc), α-Ga (space group Cmce) and O₂ molecules.", "Magnetism: no moments survive from a start with parallel spins. Nd's 4f moment is left out, since its 4f electrons are held in the core.", "Band gap (LDA): 4.10 eV, indirect, from the zone-boundary point k = (0.5, 0, 0.5) to Γ. The least direct gap is 4.23 eV, at Γ. Here k is in the reciprocal axes of the conventional cell."]}, "run_times": {"this_calculation": ["The learned potential PET-OMat, first guess at the structure, which DFT may not use (20 atoms): 8 s on 4 vCPUs (AMD EPYC).", "Our DFT code, LDA single point, 2 runs (20 atoms): 19 s (200 k-points) and 21 s (36 k-points, spin-polarised) on 4 vCPUs.", "Our DFT code, LDA relaxation (20 atoms, 36 k-points, 7 steps): 47 s on 4 vCPUs (Intel Xeon).", "Our DFT code, LDA single point with band energies, 2 runs (20 atoms, 36 k-points): 12 s (bands at 73 k-points) and 13 s (bands at 15 k-points) on 4 vCPUs.", "Together these used 8.0 vCPU-minutes."]}}